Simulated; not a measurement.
{"formula": "FeU2S5", "space_group": "C2/c", "property": "band gap", "method": {"name": "HSE06, without phonons or spin–orbit coupling", "program": "dft", "known_error": "We have no test on such magnets, and in our tests on four magnetic dioxides of actinides HSE06 missed the measured gap by 0.3 eV on average."}, "notes": ["HSE06 can open a false gap in a magnetic chalcogenide, pnictide or intermetallic compound of V, Cr, Fe, Co or Ni that is really a metal, or make a real gap far too wide: in one of our tests three times the measured one.", "Spin–orbit coupling, which is left out, splits a partly filled f shell, and may change this gap markedly.", "Coordinates of k are in the reciprocal axes of the conventional cell.", "The remaining notes are on the crystal's structure and ground state.", "A partly filled 5f shell has several states in r²SCAN, and a calculation can end in one that is up to 0.1 eV per atom above the lowest, with another gap and another ranking of the magnetic orders.", "The ground state's moments on uranium are the spins alone, without the orbital moments that spin–orbit coupling brings. The real moments on uranium, and their order, may be quite different, or they may vanish.", "r²SCAN puts the filled 5f levels of uranium too high and the empty ones too low, so the real gap may be much wider than r²SCAN's.", "r²SCAN can choose the wrong magnetic order, or give one to a crystal that really has none."], "values": {"band_gap_eV": 1.83, "gap_type": "indirect, but nearly direct", "valence_top_at": "Γ", "conduction_bottom_at": "zone-boundary point k = (0.5, 0.5, 0)", "least_direct_gap_eV": 1.85, "least_direct_gap_at": "Γ", "band_gap_with_spin_orbit_eV": null}, "structure": {"cell": {"a": 14.809, "b": 6.376, "c": 6.993, "beta": 97.69}, "sites": [["Fe", "4c", 0.25, 0.25, 0], ["U", "8f", 0.1062, 0.2202, 0.583], ["S", "4e", 0, 0.075, 0.25], ["S", "8f", 0.0918, 0.3796, 0.9307], ["S", "8f", 0.2193, 0.0758, 0.3112]], "relaxed_in": "r²SCAN", "starting_structure": "a calculated one from the Materials Project"}, "ground_state": {"method": "r²SCAN", "program": "dft", "energy_above_hull_meV_per_atom": 0, "band_gap_eV": 0.64, "band_gap_with_spin_orbit_eV": 0.49, "magnetic_order": "antiferromagnetic"}, "notes_on_the_results": {"notes": ["HSE06 with spin–orbit coupling isn't set up here for magnets. The change that the coupling makes in r²SCAN would leave a gap of 1.68 eV, but what it does to this partly filled shell there needn't hold in HSE06."]}, "run_times": {"this_property": ["HSE06 single point with band energies, 2 runs (16 atoms, 30 k-points, spin-polarised): 19 min (bands at 10 k-points) and 20 min (bands at 13 k-points) on 16 vCPUs (AMD EPYC).", "PBEsol+U single point, 2 runs (16 atoms, 9 k-points, spin-polarised): 19 to 54 s each on 4 vCPUs (AMD EPYC).", "PBEsol+U search for the lowest filling of the orbitals (16 atoms, 9 k-points, spin-polarised, light settings): 98 s on 4 vCPUs (AMD EPYC).", "Together these used 11 vCPU-hours."]}}